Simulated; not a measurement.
{"formula": "CaMoO3", "space_group": "C2/c", "property": "refractive index and optical absorption", "method": {"name": "r²SCAN+U by independent particles, moved to HSE06's gap, without excitons, local fields, phonons or spin–orbit coupling", "program": "dft", "known_error": "We have no test on magnets, and in our tests on 54 other crystals with direct gaps over 1.2 eV, it missed the refractive index measured below the gap by 3% on average."}, "notes": ["Those differ slightly, which adds to the error of any difference between the runs, and can by itself fail a check.", "In a magnet one shift for all transitions is crude, and those within an ion's own shell, which colour many such crystals, are missing. Its magnetic order, with its orbitals, has less symmetry than the given structure, and so adds to any difference between polarisations. Domains, or warmth, would average that part out.", "The onsets share the error of HSE06's gap. In our one test on a magnet of a 4d or 5d metal HSE06's gap was about 2 eV wider than the measured one, and in 44 magnetic insulators of 3d metals it missed by 0.7 eV on average.", "The remaining notes are on the crystal's structure and ground state.", "The gap in r²SCAN+U may be too narrow, but a U on Mo or W can also open a gap in a crystal that is really a metal.", "r²SCAN+U can choose the wrong magnetic order, or give one to a crystal that really has none."], "caution": "Some of these results are doubtful; see the notes after them.", "values": {"refractive_index_at_long_wavelengths": 2.64, "electronic_permittivity": 7.0, "refractive_index_at_589_nm": 1.69, "refractive_index_at_589_nm_by_polarisation": {"at 6° from b": 1.53, "at 55° from c": 1.4, "at 35° from a": 2.16}, "birefringence_at_long_wavelengths": 0.287, "birefringence_at_589_nm": 0.754, "abbe_number": null, "onset_of_direct_absorption_at_1_per_μm_eV": 1.44, "onset_above_band_gap_eV": 0.11, "onset_of_direct_absorption_at_10_per_μm_eV": 1.73, "direct_absorption_at_589_nm_per_μm": 38, "efficiency_of_an_ideal_solar_cell_0.5_μm_thick_by_direct_absorption_percent": 30.1}, "structure": {"cell": {"a": 9.697, "b": 5.569, "c": 9.579, "beta": 109.68}, "sites": [["Ca", "8f", 0.1344, 0.2243, 0.6333], ["Mo", "4c", 0.25, 0.25, 0], ["Mo", "4e", 0, 0.2577, 0.25], ["O", "8f", 0.076, 0.2369, 0.0687], ["O", "8f", 0.1538, 0.4792, 0.8507], ["O", "8f", 0.1641, 0.0117, 0.3524]], "relaxed_in": "r²SCAN+U (U = 2.7 eV on Mo)", "starting_structure": "a calculated one from the Alexandria database"}, "ground_state": {"method": "r²SCAN+U", "program": "dft", "energy_above_hull_meV_per_atom": 31, "magnetic_order": "antiferromagnetic"}, "notes_on_the_results": {"notes": ["Every transition is moved up by 0.22 eV, which makes the least direct gap 1.33 eV, as in HSE06. That is also its band gap.", "The transition across r²SCAN+U's least direct gap is forbidden or nearly so: its Kane energy 2|p|²/m is under 0.01 eV. No transition at that point up to 3.0 eV higher has a mean Kane energy of 1 eV.", "Some polarisation reaches 1 per μm at 1.41 eV, and at 1.53 eV all of them do, a spread of 0.12 eV. The first polarisation lies at 30° from b and the last at 15° from c, 85° apart.", "Up to 8 eV, the mean ε₂, smoothed, has peaks of 11 at 1.9 eV, 2.6 at 2.7 eV and 4.2 at 4.8 eV.", "Light of 589 nm lies above the direct gap, so the index there is the real part of a complex one, which we haven't tested and which can change fast with the wavelength. The mean index doesn't rise from 656 nm to 486, where it is 3.56 and 2.09, so it has no Abbe number.", "The mean indices, the absorption, its onsets and the efficiency are from n and k averaged over the three principal polarisations, whose permittivities are the eigenvalues of the complex tensor. The electronic permittivity is the mean of those eigenvalues in the static limit, and so needn't be the mean index squared. At 589 nm the three polarisations have indices of 1.41, 1.54 and 2.14, and coefficients 4πk/λ of 45, 57 and 11 per μm. The principal polarisations aren't all linear here, so their indices differ from those of linear ones, which give the birefringence. The onsets that are given for single polarisations are for linear ones, which needn't be these. Where the polarisations differ much, a real film or powder can be far from their mean, depending on its grains' size and orientation. Strong transitions at lower photon energies push at least one polarisation's ε₁ near or below zero there. Local fields and those transitions' lifetimes would move and weaken that resonance, so the values at this wavelength are only rough.", "Sunlight (AM1.5G) offers 35.3 mA/cm² above the band gap of 1.33 eV, of which a film 500 nm thick on a mirror, with no reflection at its front, absorbs 31.8. With only the radiative loss of a perfect absorber with that gap, a film's efficiency would be 30.1%.", "HSE06 can hold up moments and open a false gap in a compound of a 4d or 5d metal that is really a metal, as many ruthenates and molybdates are.", "The remaining notes are on the crystal's structure and ground state.", "Started from a learned potential's guess instead, DFT relaxes the crystal into another form, with space group C2/c and 12.14 Å³ per atom, which is 4 meV per atom lower.", "The crystal lies 31 meV per atom above another structure of this formula, one from the Materials Project in space group P2_1/c.", "In its magnetic order, a distortion shifts atoms by up to 0.02 Å, which is averaged out in the structure that is given."]}, "run_times": {"this_property": ["HSE06 single point with band energies (40 atoms, 18 k-points, bands at 9 k-points, spin-polarised): 99 s on 32 vCPUs (AMD EPYC).", "PBEsol+U single point, 2 runs (40 atoms, 8 k-points, spin-polarised): 17 to 25 s each on 4 vCPUs (AMD EPYC).", "PBEsol+U search for the lowest filling of the orbitals (40 atoms, 8 k-points, spin-polarised, light settings): 3.7 min on 4 vCPUs (AMD EPYC).", "HSE06 single point with band energies (40 atoms, 18 k-points, bands at 9 k-points, spin-polarised): 15 min on 32 vCPUs (AMD EPYC).", "r²SCAN+U single point with independent-particle optics, 2 runs (40 atoms, 96 k-points, spin-polarised): 4.6 min (1 k-point for the optics, 130 empty bands) and 91 min (190 empty bands) on 16 vCPUs (AMD EPYC).", "Together these used 35 vCPU-hours."]}}